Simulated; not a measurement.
{"formula": "GeO2", "space_group": "P3_121", "property": "self-trapping of a carrier as a small polaron", "of": {"carrier": "electron"}, "method": {"name": "r²SCAN supercell at one k-point, searched from several distortions in PBEsol, with the carrier's self-interaction avoided by taking its energy from an orbital of the distorted, neutral cell and its forces from a run with a twentieth of it", "program": "VASP 6.6.1, with our DFT code for the permittivities", "known_error": "In 34 cases in oxides and halides, of which only three were free holes, it agreed with measurement on whether a carrier traps itself."}, "notes": ["A starting distortion around a single atom was calculated for Ge, and for no other element.", "The remaining notes are on the crystal's structure and ground state.", "A real form can lie above another if it is made at high pressure or temperature. DFT can also misrank two forms, as r²SCAN puts rutile above anatase, and hcp Co above bcc.", "The gap in r²SCAN is typically 20 to 30% too narrow, by our tests."], "structure": {"cell": {"a": 4.988, "c": 5.676}, "sites": [["Ge", "3a", 0.4511, 0, "1/3"], ["O", "6c", 0.093, 0.6969, 0.4233]], "relaxed_in": "r²SCAN", "starting_structure": "a measured one from the Crystallography Open Database"}, "values": {"trapping_energy_eV": 0.0}, "ground_state": {"method": "r²SCAN", "program": "our DFT code", "energy_above_hull_meV_per_atom": 58, "magnetic_order": "none"}, "notes_on_the_results": {"notes": ["The supercell has 72 atoms, and its images lie 10.0 Å apart. In that cell, at one mean-value k-point, away from Γ, VASP relaxed two starting distortions with PBEsol, in which none bound the electron, and then the likeliest of them with r²SCAN. In r²SCAN, at that k-point, the undistorted cell's lowest empty orbital is 61% on O and 39% on Ge, counting only what lies within spheres about the atoms, which would miss much of it if it is s-like.", "No self-trapped electron was found. From the likeliest starting structure it spread too far to count as localised in both functionals, even when the forces that it exerts on the atoms were artificially increased. So the trapping energy is given as 0. A large polaron, wider than the cell, isn't ruled out.", "The remaining notes are on the crystal's structure and ground state.", "The crystal lies 58 meV per atom above another structure of this formula, one from the Materials Project in space group P4_2/mnm."]}, "run_times": {"this_property": ["Our DFT code, r²SCAN single point (9 atoms, 100 k-points): 4 s on 4 vCPUs (AMD EPYC).", "Our DFT code, r²SCAN DFPT Γ-point phonons, permittivity and Born charges with their ground state (9 atoms, 100 k-points, 100-point k-mesh for the density and further k-points of its own for the field's response): 9 s on 16 vCPUs (AMD EPYC).", "pydefect, finite-size charge corrections, 2 runs: 2 s each on 4 vCPUs (AMD EPYC)."]}}